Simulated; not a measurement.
{"formula": "Ge8Se7S", "space_group": "P-1", "property": "point defect", "of": {"defect": "interstitial S"}, "method": {"name": "r²SCAN+rVV10 supercell at one k-point, searched from several starting structures in PBEsol, corrected for its size, and set against HSE06's band edges, with the energies of the states that are stable or nearly so from a larger supercell of 192 atoms", "program": "VASP 6.6.1, with our DFT code for the band edges and the permittivity, and pydefect 0.10.1 for the correction", "known_error": "This sort of defect wasn't checked systematically, but donors' levels deeper than 0.1 eV were 0.4 eV from measured ones on average, and anion vacancies' 0.6 eV; formation energies were 0.5 eV off for Schottky and Frenkel pairs, nearly all in halides, and a like calculation of neutral oxygen vacancies was 0.8 eV off; those tests had no larger supercell."}, "notes": ["Charges from 0 to −2 were calculated, in a supercell of 96 atoms whose images lie 12.4 Å apart. There, at one mean-value k-point, away from Γ, VASP relaxed 67 defect structures with PBEsol, and then, with r²SCAN+rVV10, the best at each charge that the defect held. A relaxation stops, often at its first step in the second functional, once it is predicted to gain under 4 meV more in the first or 8 meV in the second, and that gain is counted. One that runs out of steps may have up to 50 meV left. The size correction (after Kumagai and Oba) uses a static permittivity of 17 to 22 by axis.", "Only its likeliest places were calculated, so a lower one may have been missed. Only the nearest neighbours are listed, so longer bonds may be left out."], "caution": "Some of these results are doubtful; see the notes after them.", "values": {"host_band_gap_eV": 1.41, "stable_charges": [0, -2], "further_charges_may_be_stable": true, "transition_levels": [{"charges": "0/-2", "above_valence_band_eV": 0.9, "below_conduction_band_eV": 0.51}], "formation_energy_with_fermi_level_at_valence_band_top_eV": {"0": 1.78, "-2": 3.57}, "formation_energy_with_fermi_level_in_mid_gap_eV": 1.78, "growth_for_these_energies": {"favours_the_defect": "most", "chemical_potentials_from_elements_at_0_K_eV": {"S": -0.6}, "in_equilibrium_with": ["the phases into which the crystal would decompose, in its place", "elemental Ge", "solid GeS₂ from the Materials Project"]}}, "structure": {"cell": {"a": 8.805, "b": 8.805, "c": 11.539, "alpha": 73.81, "beta": 73.65, "gamma": 62.17}, "sites": [["Ge", "2i", 0.088, 0.2162, 0.1227], ["Ge", "2i", 0.0898, 0.4721, 0.6256], ["Ge", "2i", 0.1533, 0.0244, 0.8768], ["Ge", "2i", 0.1587, 0.7781, 0.3762], ["Ge", "2i", 0.3332, 0.7267, 0.6297], ["Ge", "2i", 0.3495, 0.4641, 0.1214], ["Ge", "2i", 0.4004, 0.2845, 0.8785], ["Ge", "2i", 0.409, 0.0274, 0.3754], ["Se", "2i", 0.0305, 0.5211, 0.1459], ["Se", "2i", 0.1023, 0.0964, 0.3512], ["Se", "2i", 0.1471, 0.1537, 0.6481], ["Se", "2i", 0.2808, 0.7701, 0.1469], ["Se", "2i", 0.358, 0.3437, 0.3496], ["Se", "2i", 0.3936, 0.4076, 0.6505], ["Se", "2i", 0.4698, 0.9778, 0.8529], ["S", "2i", 0.2156, 0.7361, 0.8467]], "relaxed_in": "r²SCAN+rVV10", "starting_structure": "an ordered model of a disordered alloy, made by putting other elements into a structure from the Materials Project or the Crystallography Open Database and relaxing it with the learned potential PET-OMat"}, "ground_state": {"method": "r²SCAN+rVV10", "program": "our DFT code", "energy_above_hull_meV_per_atom": 30, "magnetic_order": "none"}, "notes_on_the_results": {"notes": ["Aligned by the mean electrostatic potential, HSE06's valence-band top lies 0.14 eV below r²SCAN+rVV10's, and its conduction-band bottom 0.20 eV above r²SCAN+rVV10's, whose gap is 1.07 eV with the supercell's settings. Unless it is said below, a deep level stays put while those edges move, so its depth changes by that edge's shift.", "With r²SCAN+rVV10, VASP also relaxed the states that are stable or nearly so in a larger supercell, of 192 atoms whose images lie 16.4 Å apart, and corrected them likewise. That changed their energies by −0.02 eV at 0 and −0.10 eV at −2. The results include those changes, while the structures and any other state's energy are the first cell's. Counting from the valence-band top, the first cell alone gave (0/−2) unsettled at 0.93 eV.", "The level (0/−2) is where those two charges cross, but the charge −1 may be stable between them, since not every starting structure settled in the search for a distortion that traps its hole. The charge of 0 may not be stable at all, since the state at a charge of −1 may lie lower.", "At a charge of −2, it has 2 Ge at 2.21 to 2.66 Å, and one Ge atom has moved 1.3 Å away from it. At a charge of 0, it has 1 S at 2.07 Å, and one S atom has moved 0.8 Å away from it.", "These energies put the crystal 30 meV per atom above its competing phases of other formulas, which is within the functional's error, so it is taken as level with them, which narrows the chemical potentials' range or fixes them. From its element at 0 K, whatever else that would form, it costs 0.60 eV less.", "No run was made at a positive charge, since the search stops where PBEsol shows no level of the defect's own for more holes, so such a state isn't ruled out. Not every starting structure settled in the search for a distortion that traps a hole at a charge of −2, so a lower state at a charge of −1 may have been missed.", "These further numbers aren't settled. A state at a charge of −1 isn't counted, since a carrier might trap itself more deeply. If it is counted, then by r²SCAN+rVV10's own states, at 0, −1 and −2, the metastable (−1/−2) lies 0.63 eV above the valence-band top. At a charge of −1 the search for a trapped hole found one that is bound by 0.72 eV, but only 22% of it lies on its leading atom. The distortion that traps the hole costs 0.46 eV, so that its light would peak at 0.23 eV.", "The remaining notes are on the crystal's structure and ground state.", "At its size, the gap in r²SCAN+rVV10 is typically 20 to 40% too narrow, by our tests, and can be under half the real one."]}, "run_times": {"this_property": ["Our DFT code, r²SCAN single point, 2 runs (32 atoms): 56 s (18 k-points) and 95 s (60 k-points) on 4 vCPUs (Intel Xeon).", "Our DFT code, r²SCAN single point with band energies (32 atoms, 18 k-points, bands at 68 k-points): 4 s on one H100 GPU.", "Our DFT code, r²SCAN single point with band energies, 2 runs (32 atoms): 54 s (32 k-points, bands at 4 k-points) and 77 s (18 k-points, bands at 52 k-points) on 4 vCPUs (Intel Xeon 6975P-C).", "Our DFT code, HSE06 single point with band energies (32 atoms, 12 k-points, bands at 9 k-points): 14 min on 32 vCPUs (Intel Xeon).", "Our DFT code, r²SCAN DFPT Γ-point phonons, permittivity and Born charges with their ground state (32 atoms, 48 k-points, 100-point k-mesh for the density and further k-points of its own for the field's response): 9.6 min on 32 vCPUs (AMD EPYC).", "pydefect, finite-size charge corrections, 47 runs: 2 to 5 s each on 4 vCPUs, summing to 1.9 min.", "Its runs, timed or not, include those on the perfect crystal, and any on an element, but not those behind its hull of competing phases."]}}